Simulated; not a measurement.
{"formula": "La2LuS3", "space_group": "P-3m1", "property": "plasma frequency and Fermi velocity", "method": {"name": "r²SCAN", "program": "The DFT code and BoltzTraP2 26.3.1", "known_error": "In our tests on 28 metals, its plasma frequencies missed the measured ones by 13% in the median and were mostly too high, most of all in the magnets Fe and FeSn, at 1.7 and 2.6 times the measured."}, "notes": ["BoltzTraP2 interpolated the bands from 456 irreducible k-points. The sums over the Fermi surface are at 300 K, without spin–orbit coupling. The plasma frequency is Drude's, unscreened. All electrons are taken to have one mean free path λ, which isn't calculated. Correlations that make electrons heavier are left out."], "values": {"plasma_frequency_eV": 5.06, "rms_fermi_velocity_1e5_m_per_s": 6.88, "resistivity_times_mean_free_path_1e-16_ohm_m2": 14.3, "lowest_plasma_frequency_eV": 4.82, "highest_plasma_frequency_eV": 5.51, "resistivity_times_mean_free_path_along_best_axis_1e-16_ohm_m2": 12.9, "resistivity_times_mean_free_path_along_worst_axis_1e-16_ohm_m2": 15.0}, "structure": {"cell": {"a": 3.988, "c": 10.166}, "sites": [["La", "2d", "1/3", "2/3", 0.3272], ["Lu", "1a", 0, 0, 0], ["S", "1b", 0, 0, 0.5], ["S", "2d", "1/3", "2/3", 0.8579]], "relaxed_in": "r²SCAN", "starting_structure": "a calculated one from the Open Quantum Materials Database"}, "ground_state": {"method": "r²SCAN", "program": "dft", "energy_above_hull_meV_per_atom": 11, "magnetic_order": "none"}, "notes_on_the_results": {"notes": ["The plasma frequency is 4.82 eV in the ab plane and 5.51 along c, with a root mean square of 5.06. On their own k-mesh, these sums have 0.48 states per eV and atom at the Fermi level.", "The resistivity times λ is 15.0 × 10⁻¹⁶ Ω m² in the ab plane and 12.9 along c, with a harmonic mean of 14.3."]}, "run_times": {"this_property": ["r²SCAN single point with band energies, 2 runs (6 atoms, 400 k-points): 18 s (bands at 69 k-points) and 18 s (bands at 204 k-points) on 4 vCPUs (Intel Xeon).", "r²SCAN single point with band energies, 3 runs (6 atoms, 400 k-points): from 7 s (bands at 456 k-points) to 11 s (bands at 320 k-points) on 16 vCPUs, summing to 29 s.", "BoltzTraP2, band interpolation and Boltzmann transport, 3 runs (6 atoms, 4 bands): from 9 s (204 irreducible k-points) to 14 s (456 irreducible k-points) on 4 vCPUs (AMD EPYC), summing to 34 s.", "Together these used 12 vCPU-minutes."]}}